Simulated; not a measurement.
{"formula": "Sc6Ru5Ir", "space_group": "Immm", "property": "optical response and colour of a metal", "method": {"name": "r²SCAN", "program": "dft", "known_error": "In our tests on 21 metals, its reflectance near 633 nm missed the measured one by 4 percentage points in the median, but by 19 to 28 in copper, TiN and AuAl₂, and in an earlier test by 38 in VN."}, "notes": ["The spectrum is that of independent particles, without local fields or spin–orbit coupling. The free electrons' damping isn't calculated, but taken as 0.1 eV. The transitions between bands are smeared by 0.1 eV, and their lifetimes, which would smooth peaks and dips, are left out.", "A reflectance is a flat surface's at normal incidence, and the colour is that of its mirror reflection in daylight. They and ε are means over polarisations. The film is free-standing and has that mean ε, and the sunlight is AM1.5G. The sphere is far smaller than the wavelength, and a value for a range is a mean over photon energy. The dip is the lowest clear local minimum from 390 to 750 nm, and its place is only rough.", "The lowest plasmon is taken as the first energy at which ε₁ rises through zero with an ε₂ under 2, or under 5 if that zero is sharp. The strongest peak of energy loss can lie far higher. Over 8 eV ε₁ often grazes zero, so the plasmon can be many eV wide, and another zero could have counted. Its energy hasn't been tested against measurement."], "values": {"unscreened_plasma_energy_of_free_electrons_eV": 7.01, "least_unscreened_plasma_energy_over_polarisations_eV": 6.85, "polarisation_of_plasmon_and_onset": "none, as they are those of the mean ε", "lowest_plasmon_eV": 11.33, "interband_onset_eV": null, "reflectance_percent": {"450 nm": 40, "550 nm": 42, "633 nm": 32, "650 nm": 30}, "permittivity_at_633_nm": {"ε1": 5.0, "ε2": 7.8}, "dip_in_reflectance": {"wavelength_nm": 660, "reflectance_percent": 29}, "interband_ε2": {"0.5 eV": 24, "0.75 eV": 8.5, "1 eV": 3.4, "1.25 eV": 2.7, "1.5 eV": 4.6, "2 eV": 7.9, "3 eV": 12, "5 eV": 13}, "colour_CIELAB": {"L*": 69, "a*": -8, "b*": 0, "C*": 8}, "sunlight_absorbed_by_an_opaque_piece_percent": 40, "daylight_through_a_10_nm_film_percent": 35, "width_of_hyperbolic_range_eV": 0.0, "absorption_of_a_small_sphere_in_water_um2_per_um3": {"400 to 700 nm": 14, "700 to 1350 nm": 11}, "mean_interband_ε2_from_800_to_2500_nm": 7.1}, "structure": {"cell": {"a": 4.519, "b": 6.388, "c": 13.554}, "sites": [["Sc", "4g", 0, 0.2475, 0], ["Sc", "8l", 0, 0.2513, 0.3325], ["Ru", "2b", 0, 0.5, 0.5], ["Ru", "4i", 0, 0, 0.1671], ["Ru", "4j", 0.5, 0, 0.3343], ["Ir", "2c", 0.5, 0.5, 0]], "relaxed_in": "r²SCAN", "starting_structure": "a calculated one from the Alexandria database"}, "ground_state": {"method": "r²SCAN", "program": "dft", "energy_above_hull_meV_per_atom": 0, "magnetic_order": "none"}, "notes_on_the_results": {"notes": ["The free electrons' plasma energy is 7.01 eV (7.0 along a, 7.2 along b and 6.9 along c). The mean ε₁ first rises through zero at 1.78 eV, but with an ε₂ of 5.9 that is too damped to count as a plasmon. The lowest zero that is sharp, or has little loss, is the plasmon at 11.33 eV.", "Up to 8 eV, the mean ε₂ of the transitions between bands has a local peak of 21 at 4.0 eV. It is already over 1 at 0.3 eV, the lowest energy that is looked at, so no onset is given. A clear window, in which it stays under 1 just above the plasmon, is looked for only where the plasmon lies under 5 eV.", "At 633 nm, depending on the polarisation, it reflects 31% along a, 33% along b and 31% along c, a contrast of 3 points by the unrounded values.", "Between 0.5 and 5 eV, a small sphere of it in water absorbs with its most prominent peak at 1.67 eV, where its cross-section for each volume is 31 μm² per μm³ and ε is −3.3 + 5.4i. By 5 eV that cross-section has risen further, to 38. The sphere's plasmon needs ε₁ near −3.5 and a small ε₂."]}, "run_times": {"this_property": ["r²SCAN single point with independent-particle optics (12 atoms, 320 k-points, 160-point k-mesh for the optics, 203 bands, k·p interpolation between the k-points): 5.3 min on 4 vCPUs (AMD EPYC)."]}}